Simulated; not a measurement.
{"formula": "LaMgGa2", "space_group": "Pnma", "property": "plasma frequency and Fermi velocity", "method": {"name": "r²SCAN", "program": "The DFT code and BoltzTraP2 26.3.1", "known_error": "In our tests on 28 metals, its plasma frequencies missed the measured ones by 13% in the median and were mostly too high, most of all in the magnets Fe and FeSn, at 1.7 and 2.6 times the measured."}, "notes": ["BoltzTraP2 interpolated the bands from 665 irreducible k-points. The sums over the Fermi surface are at 300 K, without spin–orbit coupling. The plasma frequency is Drude's, unscreened. All electrons are taken to have one mean free path λ, which isn't calculated. Correlations that make electrons heavier are left out."], "values": {"plasma_frequency_eV": 3.31, "rms_fermi_velocity_1e5_m_per_s": 4.89, "resistivity_times_mean_free_path_1e-16_ohm_m2": 23.7, "lowest_plasma_frequency_eV": 2.4, "highest_plasma_frequency_eV": 3.73, "resistivity_times_mean_free_path_along_best_axis_1e-16_ohm_m2": 19.5, "resistivity_times_mean_free_path_along_worst_axis_1e-16_ohm_m2": 40.5}, "structure": {"cell": {"a": 7.311, "b": 4.418, "c": 11.692}, "sites": [["La", "4c", 0.1363, 0.25, 0.1423], ["Mg", "4c", 0.1344, 0.25, 0.4423], ["Ga", "4c", 0.0325, 0.25, 0.6675], ["Ga", "4c", 0.1833, 0.25, 0.8573]], "relaxed_in": "r²SCAN", "starting_structure": "a calculated one from the Alexandria database"}, "ground_state": {"method": "r²SCAN", "program": "dft", "energy_above_hull_meV_per_atom": 29, "magnetic_order": "none"}, "notes_on_the_results": {"notes": ["The plasma frequency is 3.73 eV along a, 3.62 along b and 2.40 along c, with a root mean square of 3.31. On their own k-mesh, these sums have 0.41 states per eV and atom at the Fermi level.", "The resistivity times λ is 19.5 × 10⁻¹⁶ Ω m² along a, 19.9 along b and 40.5 along c, with a harmonic mean of 23.7."]}, "run_times": {"this_property": ["r²SCAN single point with band energies, 7 runs (16 atoms, 120 k-points): from 15 s (bands at 46 k-points) to 65 s (bands at 320 k-points) on 16 vCPUs (Intel Xeon), summing to 5.1 min.", "BoltzTraP2, band interpolation and Boltzmann transport, 4 runs (16 atoms, 8 bands): from 3 s (46 irreducible k-points) to 5 s (665 irreducible k-points) on 4 vCPUs (Intel Xeon), summing to 15 s.", "Together these used 82 vCPU-minutes."]}}